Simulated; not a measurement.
{"formula": "CaHf(PO4)2", "space_group": "C2/m", "property": "Seebeck coefficient against doping and temperature", "of": {"carriers": "holes"}, "method": {"name": "Boltzmann equation at a constant relaxation time, on HSE06's bands with spin–orbit coupling, as our own script fitted them to its levels and r²SCAN's", "program": "The DFT code and BoltzTraP2 26.3.1", "known_error": "In our only tests with gaps over 1 eV in r²SCAN, on three oxides and TiCoSb, whose gaps reach 2.2 eV, it fell short of all 14 measured coefficients, typically by a third."}, "notes": ["BoltzTraP2 interpolated the bands from 248 k-points that symmetry leaves distinct, and misses further points near the edges by about 1 meV.", "Each mass is that of one parabolic band with as many holes and the same conductivity or Seebeck coefficient.", "While one sign of carrier conducts, the coefficient depends on how the relaxation time changes with energy, and not on its length. The second set of values has scattering in proportion to the density of states, which in doped crystals missed measurements by more, nearly always falling short, and sometimes had the wrong sign.", "Doping only moves the Fermi level in the static crystal's bands, which is crude at 10²¹ per cm³. Phonon drag and polarons are left out, and whether the crystal can be so doped or so heated isn't calculated.", "The remaining notes are on the crystal's structure and ground state.", "The gap in r²SCAN is typically 20 to 30% too narrow, by our tests."], "caution": "Some of these results are doubtful; see the notes after them.", "structure": {"cell": {"a": 8.19, "b": 5.335, "c": 7.172, "beta": 89.69}, "sites": [["Ca", "2a", 0, 0, 0], ["Hf", "2c", 0, 0, 0.5], ["P", "4i", 0.3575, 0, 0.2641], ["O", "4i", 0.2396, 0, 0.4313], ["O", "4i", 0.2763, 0, 0.0777], ["O", "8j", 0.033, 0.2621, 0.7147]], "relaxed_in": "r²SCAN", "starting_structure": "a calculated one, made by putting other elements into a structure from the Materials Project or the Crystallography Open Database and relaxing it with the learned potential PET-OMat"}, "values": {"net_doping_per_cm3": [1e+18, 1e+19, 1e+20, 1e+21], "seebeck_coefficient_microvolt_per_K": {"300 K": [759, 560, 362, 162], "600 K": [800, 601, 403, 201], "900 K": [821, 622, 424, 222]}, "seebeck_coefficient_with_scattering_by_density_of_states_microvolt_per_K": {"300 K": [766, 568, 371, 180], "600 K": [823, 624, 426, 226], "900 K": [838, 640, 441, 238]}, "seebeck_coefficient_by_axis_microvolt_per_K": {"best conducting": {"300 K": [766, 567, 368, 168], "600 K": [804, 605, 406, 204], "900 K": [820, 622, 423, 220]}, "second": {"300 K": [728, 529, 330, 129], "600 K": [778, 580, 381, 183], "900 K": [820, 622, 424, 228]}, "third": {"300 K": [730, 531, 331, 120], "600 K": [764, 567, 368, 168], "900 K": [872, 675, 479, 299]}}, "conductivity_over_relaxation_time_1e18_per_ohm_m_s": {"300 K": [0.0065, 0.065, 0.65, 6.3], "600 K": [0.0059, 0.059, 0.59, 5.7], "900 K": [0.0054, 0.054, 0.54, 5.3]}, "conductivity_over_relaxation_time_by_axis_1e18_per_ohm_m_s": {"best conducting": {"300 K": [0.016, 0.16, 1.6, 16], "600 K": [0.015, 0.15, 1.5, 15], "900 K": [0.014, 0.14, 1.4, 14]}, "second": {"300 K": [0.003, 0.03, 0.3, 2.6], "600 K": [0.0022, 0.022, 0.22, 2.0], "900 K": [0.0019, 0.019, 0.19, 1.8]}, "third": {"300 K": [0.00043, 0.0043, 0.042, 0.37], "600 K": [0.00029, 0.0029, 0.028, 0.25], "900 K": [0.00026, 0.0026, 0.026, 0.25]}}, "fermi_level_below_the_valence_band_top_eV": {"300 K": [-0.18, -0.12, -0.05, 0.02], "600 K": [-0.39, -0.27, -0.15, -0.02], "900 K": [-0.61, -0.43, -0.25, -0.06]}, "conductivity_mass_in_electron_masses": {"300 K": [4.4, 4.4, 4.4, 4.5], "600 K": [4.8, 4.8, 4.8, 4.9], "900 K": [5.2, 5.2, 5.2, 5.3]}, "seebeck_mass_in_electron_masses": {"300 K": [7.8, 7.8, 7.7, 6.8], "600 K": [5.4, 5.4, 5.3, 4.8], "900 K": [4.2, 4.2, 4.2, 3.9]}, "highest_power_factor_over_relaxation_time_1e10_W_per_m_K2_s": {"300 K": 17, "600 K": 23, "900 K": 26}, "doping_at_that_power_factor_per_cm3": {"300 K": 8e+20, "600 K": 1e+21, "900 K": 1e+21}, "seebeck_coefficient_at_that_power_factor_microvolt_per_K": {"300 K": 178, "600 K": 201, "900 K": 222}, "gap_of_these_bands_eV": 6.21}, "ground_state": {"method": "r²SCAN", "program": "dft", "energy_above_hull_meV_per_atom": 35, "magnetic_order": "none"}, "notes_on_the_results": {"notes": ["The bands are r²SCAN's, corrected by a fit to HSE06's own levels at 54 k-points. Near the edges the fit misses a point that is left out of it by about 1 meV, on average.", "The bands have a gap of 6.21 eV, against a gap of 4.96 eV in r²SCAN with spin–orbit coupling.", "Within 0.3 eV of their top, the valence bands have maxima at the zone-boundary point k = (1, 0, 0) (one valley). Here k is in the reciprocal axes of the conventional cell. Valleys with a barrier of under 15 meV between them count as one.", "The values without an axis are for grains of all orientations side by side. In so low a symmetry the axes are the conductivity's principal ones, which are found anew at each doping and temperature. It can conduct under 5% as well along the third as it does at best, so the coefficient there is of little use.", "The highest power factor is sought among the dopings of 10¹⁷ to 10²¹ per cm³ that give the coefficient the carriers' own sign, and leave the Fermi level within 0.5 eV of the gap. At 600 and 900 K it is still rising at one of those limits.", "The remaining notes are on the crystal's structure and ground state.", "The crystal lies 35 meV per atom above another structure of this formula, one built by analogy with a form of CaZrP₂O₈, in space group Pnma."]}, "run_times": {"this_property": ["r²SCAN+SOC single point with band energies, 4 runs (12 atoms, 60 k-points): from 12 s to 27 s (both of those: bands at 104 k-points) on 16 vCPUs, summing to 67 s.", "Gaussian-process model of a hybrid's correction to the bands, 3 runs: 1 to 2 s each on 4 vCPUs (AMD EPYC), summing to 5 s.", "HSE06+SOC single point with band energies, 2 runs (12 atoms, 24 k-points, light settings): 96 s (bands at 19 k-points) and 98 s (bands at 24 k-points) on 16 vCPUs (Intel Xeon).", "BoltzTraP2, band interpolation and Boltzmann transport (12 atoms, 9 bands, 248 irreducible k-points): 7 s on 4 vCPUs (AMD EPYC).", "BoltzTraP2, band interpolation and search for valleys (12 atoms, 9 bands, 248 irreducible k-points): 3 s on 4 vCPUs (AMD EPYC).", "Together these used 71 vCPU-minutes."]}}